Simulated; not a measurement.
{"title": "First ligand exchange, on amorphous SiO₂ with 4.1 OH per nm²: SiMe₃(NMe₂) binds at O–H and loses Me as CH₄", "sort": "first ligand exchange", "process": "Steps of this sort occur in an inhibitor's adsorption for area-selective deposition. These molecules and this surface are one of many combinations that were calculated for comparison, and need not be a working process.", "equation": "O–H* + SiMe₃(NMe₂) → O–SiMe₂(NMe₂)* + CH₄", "notation": "A star marks what is bound to the surface. Me is methyl and NMe₂ is dimethylamido.", "surface": "amorphous SiO₂ with 4.1 OH per nm²", "molecules": ["SiMe₃(NMe₂), (dimethylamino)trimethylsilane (DMATMS)", "CH₄, methane"], "series": [{"series": "on several surfaces: SiMe₃(NMe₂) binds at X–H and loses Me as CH₄", "what_changes": "the surface", "here": "amorphous SiO₂ with 4.1 OH per nm²"}, {"series": "on amorphous SiO₂ with 4.1 OH per nm²: Si(NMe₂)L₃ binds at O–H and loses L as HL", "what_changes": "the ligand L", "here": "Me"}, {"series": "on amorphous SiO₂ with 4.1 OH per nm²: a precursor of Si binds at O–H and loses Me as CH₄", "what_changes": "the rest of the precursor", "here": "SiMe₃(NMe₂)"}, {"series": "on amorphous SiO₂ with 4.1 OH per nm²: SiMe₃(NMe₂) binds at O–H and loses L as HL", "what_changes": "which ligand L reacts", "here": "Me"}], "method": {"slab": "The slab was cut from a glass that the learned potential PET-MAD-S 1.6 quenched from the melt, and that r²SCAN+rVV10 relaxed to zero stress. Its lower part is held, and the cut bonds there are capped with H or OH. That potential chose which silanols to condense, and annealed the top, and r²SCAN+rVV10 then chose among several forms. This is one patch of 1.5 nm² of one glass, whose sites differ from each other and from other patches'. It has strained small rings, and hollows about 5 Å deep. For this record DFT relaxed all but the 34 held atoms of the slab's 101 (Si₂₉H₁₂O₆₀), in a periodic cell of 12.05 by 12.04 Å at 91° (1.45 nm²) that is 30 Å high.", "dft": "Plane-wave PAW DFT in our DFT code, with a cutoff of 540 eV (around which the plane waves fade out), the Γ point alone, Gaussian smearing of 0.01 eV and a dipole correction. Each gas is one molecule in a box, at the same cutoff. Structures were converged on r²SCAN+rVV10's own forces, to 0.03 eV/Å unless a doubt says otherwise, by our optimiser, in which a learned potential only chooses the next point. Each energy is then a single point with a search for lower electronic states, magnetic ones included. The values in HSE06-D3(BJ), rev-vdW-DF2, RPBE and ωB97M-V are such single points on r²SCAN+rVV10's structures, and not those methods' own minima or saddles. RPBE has no dispersion term, so can put a state that dispersion binds, as it does a large adsorbed molecule, far too high.", "search": "Paths were searched with the potential PET-MAD (PET-MAD-S 1.6, learned from r²SCAN without spin), with D3(BJ) added. From 14 choices of reacting atoms it relaxed 224 poses with the bonds half made, tried to climb from 32 of them to saddles, and drove the bonds from 20 other starts, and found 50 paths, repeats included. The choices were of these sorts: at an OH bonded to one Si, with that group's own hydrogen; at an OH bonded to one Si, whose proton is passed on by an OH bonded to one Si. A second learned potential made 188 further searches for saddles and relaxed 200 poses of the adsorbed gas. 10 of the lowest paths were then tried in DFT. The record gives one that runs downhill from the gas if there is one, and otherwise the lowest, preferring those without side reactions. Each saddle has a negative curvature in DFT, and was followed down on both sides. A lower path, or another reaction altogether, may exist. Any barrier between the gas and the path's start wasn't searched for in DFT.", "clusters": "A value “on a cluster” is the slab's in ωB97M-V, plus the named method's less ωB97M-V's on C5H19NOSi2, which is cut from each structure around the reacting atoms, with H on its 3 cut bonds. A gas is its own cluster. Those runs are our DFT code's, all-electron and scalar-relativistic, with the functionals in x2c-TZVPPall with added diffuse functions, and with no counterpoise correction. CCSD(T) is on restricted Hartree–Fock orbitals, with a frozen core and frozen natural orbitals, in x2c-TZVPPall, and MP2 adds the step to x2c-QZVPPall with diffuse functions, without extrapolating. Whatever the cluster leaves out, such as most of a molecule's binding by dispersion, stays the hybrid's. As a test of the cut, the change from r²SCAN+rVV10 to ωB97M-V in the barrier differs by 0.07 eV between cluster and slab, or 4% of that value.", "zero_point_terms": "They are harmonic, from the vibrations of 17 atoms at and around the reacting bonds, with all the others held. Each is for r²SCAN+rVV10's own states, and needn't suit a method whose value is between others. None is given for a value whose free molecule isn't wholly among those atoms.", "warnings": "The optimiser's points go through the program's interface for dynamics, which can warn of a trajectory's energy whenever the search jumps to an unrelated structure. A real change of electronic state at a given structure shows against its single point, and is then listed as a doubt."}, "known_errors": ["This sort of step missed our check against measurements. Against 4 measured apparent activation energies, of silanes with silica's OH and of water with Al–CH₃, with zero-point terms added, r²SCAN+rVV10 was off by 0.27 eV on average (31% of their mean size), and too low in 2. On the same structures the error was 0.26 eV (30%) in HSE06-D3(BJ), 0.28 eV (33%) in rev-vdW-DF2, 0.48 eV (56%) in RPBE. Of 5 differences over 0.3 eV between those cases, r²SCAN+rVV10 had the right sign in 3, and was off by 0.45 eV (55%) on average. One reference was measured in supercritical CO₂, and one is our slope through two measured rates. No barrier of a metal precursor, or on a nitride, was checked. As a rough test of energies, one molecule's ligand exchanges in r²SCAN+rVV10 released this share of a whole cycle's measured heat, which includes the film's condensation: 72% for Al₂O₃.", "In 97 random steps of this kind, searched with one potential, a second search with twice the tries found a path more than 0.1 eV lower, or one with no barrier, in 16, where barriers averaged 0.9 eV. Three slower ones hadn't ended, and neither search can find a mechanism that wasn't among its routes.", "On our structures, mostly of non-metals, VASP's single points repeated 133 of r²SCAN+rVV10's barriers to 0.008 eV on average (1% of their mean size), and 159 reaction energies to 0.012 eV (1%). A finer k-mesh moved such values by under 0.01 eV on average (under 1%), and by 0.17 eV at most.", "Energies are electronic ones, extrapolated to no smearing, with no zero-point, thermal or entropy terms and no spin–orbit coupling. They hold for this slab and coverage, and the slab's size wasn't varied for this case."], "doubts": ["Some of these results are doubtful; see the notes after them."], "reacting_bonds": {"site_and_mechanism": "at an OH bonded to one Si, with that group's own hydrogen", "bonds_to_form": ["H99–C103", "Si102–O98"], "bonds_to_break": ["O98–H99", "Si102–C103"]}, "outcome": "One saddle was found on the path.", "values": [{"quantity": "barrier", "definition": "The energy of the saddle less that of the adsorbed complex. The path itself starts 0.60 eV above the latter, and no barrier between those two was calculated.", "eV": {"r²SCAN+rVV10": 1.6, "CCSD(T) on a cluster": 1.84, "HSE06-D3(BJ)": 1.67, "rev-vdW-DF2": 1.5, "RPBE": 1.49, "ωB97M-V": 1.75}, "agreement": "The slab's 4 methods with dispersion span 0.25 eV, or 16% of r²SCAN+rVV10's value.", "zero_point_term_to_add_eV": {"r²SCAN+rVV10": -0.1}}, {"quantity": "saddle's energy from the gas", "definition": "The energy of the saddle less that of the reactants apart. It's negative where the saddle lies below the gas's level.", "eV": {"r²SCAN+rVV10": 0.51, "CCSD(T) on a cluster": 0.76, "HSE06-D3(BJ)": 0.56, "rev-vdW-DF2": 0.49, "RPBE": 1.63, "ωB97M-V": 0.67}, "agreement": "The slab's 4 methods with dispersion agree on the sign, and span 0.18 eV, or 35% of r²SCAN+rVV10's value. RPBE, without dispersion, has the same sign as r²SCAN+rVV10."}, {"quantity": "reverse barrier", "definition": "The energy of the saddle less that of the path's end.", "eV": {"r²SCAN+rVV10": 2.53, "CCSD(T) on a cluster": 2.86, "HSE06-D3(BJ)": 2.59, "rev-vdW-DF2": 2.39, "RPBE": 2.58, "ωB97M-V": 2.75}, "agreement": "The slab's 4 methods with dispersion span 0.36 eV, or 14% of r²SCAN+rVV10's value.", "zero_point_term_to_add_eV": {"r²SCAN+rVV10": -0.09}}, {"quantity": "largest rise", "definition": "Each method's own largest rise from one state to a later one, between the reactants and the products, among the states that it calculated. In r²SCAN+rVV10 it's from the adsorbed complex to the saddle.", "eV": {"r²SCAN+rVV10": 1.6, "CCSD(T) on a cluster": 1.84, "HSE06-D3(BJ)": 1.67, "rev-vdW-DF2": 1.5, "RPBE": 1.63, "ωB97M-V": 1.75}, "agreement": "The slab's 4 methods with dispersion span 0.25 eV, or 16% of r²SCAN+rVV10's value.", "zero_point_term_to_add_eV": {"r²SCAN+rVV10": -0.1}}, {"quantity": "adsorption energy", "definition": "The energy of the adsorbed complex less that of the reactants apart. It's negative where the gas binds, before it reacts. Only places near the reacting sites were searched.", "eV": {"r²SCAN+rVV10": -1.09, "CCSD(T) on a cluster": -1.08, "HSE06-D3(BJ)": -1.11, "rev-vdW-DF2": -1.01, "RPBE": 0.14, "ωB97M-V": -1.08}, "agreement": "The slab's 4 methods with dispersion agree on the sign, and span 0.10 eV, or 9% of r²SCAN+rVV10's value. RPBE, without dispersion, has the opposite sign to r²SCAN+rVV10."}, {"quantity": "reaction energy", "definition": "The energy of the products apart less that of the reactants apart. It's negative where the step releases energy. The surface after was relaxed from this path's end, and may not be in its lowest form.", "eV": {"r²SCAN+rVV10": -1.98, "CCSD(T) on a cluster": -2.05, "HSE06-D3(BJ)": -2.0, "rev-vdW-DF2": -1.87, "RPBE": -1.03, "ωB97M-V": -2.03}, "agreement": "The slab's 4 methods with dispersion agree on the sign, and span 0.16 eV, or 8% of r²SCAN+rVV10's value. RPBE, without dispersion, has the same sign as r²SCAN+rVV10."}, {"quantity": "reaction energy to the lowest product found", "definition": "The same equation's energy, to the lowest product of a separate search over sites and conformers, which a learned potential proposed and DFT relaxed. No path to that product was calculated. This case's series take this value. Its route or site, before it relaxed: at an OH bonded to one Si, with that group's own hydrogen. In it O92 is bonded to Si71 and Si102; Si102 is bonded to O92, N116, C111 and C107.", "eV": {"r²SCAN+rVV10": -2.19, "HSE06-D3(BJ)": -2.16, "rev-vdW-DF2": -2.1, "RPBE": -1.35, "ωB97M-V": -2.13}, "agreement": "The slab's 4 methods with dispersion agree on the sign, and span 0.09 eV, or 4% of r²SCAN+rVV10's value. RPBE, without dispersion, has the same sign as r²SCAN+rVV10."}, {"quantity": "reaction energy before anything leaves", "definition": "The energy of the path's end less that of the reactants apart.", "eV": {"r²SCAN+rVV10": -2.01, "CCSD(T) on a cluster": -2.1, "HSE06-D3(BJ)": -2.04, "rev-vdW-DF2": -1.9, "RPBE": -0.95, "ωB97M-V": -2.08}, "agreement": "The slab's 4 methods with dispersion agree on the sign, and span 0.18 eV, or 9% of r²SCAN+rVV10's value. RPBE, without dispersion, has the same sign as r²SCAN+rVV10."}, {"quantity": "desorption energy of what leaves", "definition": "The energy of the products apart less that of the path's end. It includes the surface's relaxation afterwards, and no barrier to it was searched for.", "eV": {"r²SCAN+rVV10": 0.04, "CCSD(T) on a cluster": 0.05, "HSE06-D3(BJ)": 0.04, "rev-vdW-DF2": 0.02, "RPBE": -0.08, "ωB97M-V": 0.04}, "agreement": "The slab's 4 methods with dispersion agree on the sign, and span 0.02 eV. RPBE, without dispersion, has the opposite sign to r²SCAN+rVV10.", "zero_point_term_to_add_eV": {"r²SCAN+rVV10": -0.05}}], "rate_constants": {"about": "log₁₀ of rates in s⁻¹ over one saddle at one site, by harmonic transition-state theory. Each takes its method's energies, and r²SCAN+rVV10's quantum vibrations of the atoms that the zero-point terms cover, with those under 50 cm⁻¹ raised to that. The spread is that of the methods with dispersion. It isn't the whole error, since tunnelling, other paths, anharmonic motion and the other atoms' entropy are left out. None is given where a barrier is too low for the theory, or from a molecule that the method binds by under 3kT. They haven't been checked against measurements, and aren't rates of growth or etching.", "tables": [{"of": "From the adsorbed complex over the saddle. The molecule can desorb instead, so this doesn't rank gases by how readily they react.", "rates": [{"celsius": 100, "log10_per_second": {"r²SCAN+rVV10": -8.2, "CCSD(T) on a cluster": -11.4, "HSE06-D3(BJ)": -9.0, "rev-vdW-DF2": -6.8, "RPBE": null, "ωB97M-V": -10.1}, "spread_in_decades": 4.6}, {"celsius": 200, "log10_per_second": {"r²SCAN+rVV10": -3.9, "CCSD(T) on a cluster": -6.4, "HSE06-D3(BJ)": -4.5, "rev-vdW-DF2": -2.8, "RPBE": null, "ωB97M-V": -5.4}, "spread_in_decades": 3.6}, {"celsius": 300, "log10_per_second": {"r²SCAN+rVV10": -1.1, "CCSD(T) on a cluster": -3.2, "HSE06-D3(BJ)": -1.6, "rev-vdW-DF2": -0.2, "RPBE": null, "ωB97M-V": -2.4}, "spread_in_decades": 3.0}, {"celsius": 400, "log10_per_second": {"r²SCAN+rVV10": 0.9, "CCSD(T) on a cluster": -0.9, "HSE06-D3(BJ)": 0.4, "rev-vdW-DF2": 1.7, "RPBE": null, "ωB97M-V": -0.2}, "spread_in_decades": 2.6}]}]}, "notes": ["The first path began above the adsorbed complex, and had its top at +0.76 eV from the reactants apart in r²SCAN+rVV10. So the potential also drove the step's bonds from that complex, and DFT tried the lowest of those paths. This record gives the second path. The first's last energy is -1.84 eV."], "states": {"about": "All of these are r²SCAN+rVV10's, unless a key names another method. An atom's number is its place in the cell, and a bonded neighbour is any atom within about 1.3 times the sum of the covalent radii, which at a saddle can be a mere contact. Energies count from the surface before the step, with any arriving gas far away. An imaginary wavenumber is from DFT's curvature along a direction that the optimiser's model gave, so its size is a lower limit. Stiff vibrations are the harmonic ones above 1300 cm⁻¹, of the atoms around the reacting bonds alone. A slab's gap and edges are those of the whole thin slab at its k-points, surface states and underside included, so they aren't the material's own. Where a molecule has no bound empty level, its LUMO is a state of its box. The dipole is the whole cell's, and is positive where its positive end is on top.", "in_order": [{"state": "the surface before the step", "is": "a minimum", "lengths_Å": {"O98–H99": 0.98}, "stiff_vibrations_per_cm": [3477], "bonded_neighbours_Å": {"O98": "H99 0.98, Si74 1.59", "H99": "O98 0.98"}, "bader_charges_e": {"O98": -1.49, "H99": 0.66}, "gap_eV": {"r²SCAN+rVV10": 6.22, "HSE06-D3(BJ)": 7.34}, "band_edges_from_the_vacuum_eV": {"r²SCAN+rVV10": {"highest_filled": -8.15, "lowest_empty": -1.93}, "HSE06-D3(BJ)": {"highest_filled": -9.09, "lowest_empty": -1.75}}, "dipole_e_Å": -0.49}, {"state": "the arriving gas", "is": "a molecule of SiC₅H₁₅N", "lengths_Å": {"Si102–C103": 1.87}, "bonded_neighbours_Å": {"Si102": "N116 1.73, C107 1.87, C103 1.87, C111 1.88", "C103": "H106 1.09, H104 1.09, H105 1.09, Si102 1.87"}, "bader_charges_e": {"Si102": 3.02, "C103": -0.73}, "homo_lumo_gap_eV": {"r²SCAN+rVV10": 4.76, "HSE06-D3(BJ)": 5.13}}, {"state": "the adsorbed complex", "is": "a minimum off the path, the lowest that was found with the gas whole, which may lie at another site", "energy_eV": -1.09, "lengths_Å": {"Si102–C103": 1.86, "N116–H101": 1.53, "C115–H101": 2.28}, "bonded_neighbours_Å": {"H101": "O100 1.05", "Si102": "N116 1.79, C103 1.86, C111 1.86, C107 1.87", "C103": "H106 1.09, H104 1.09, H105 1.09, Si102 1.86", "C115": "H118 1.09, H119 1.09, H120 1.10, N116 1.47", "N116": "C117 1.47, C115 1.47, Si102 1.79"}, "bader_charges_e": {"H101": 0.62, "Si102": 2.99, "C103": -0.77, "C115": 0.35, "N116": -1.45, "sum over the atoms from the gas": 0.13}, "gap_eV": {"r²SCAN+rVV10": 4.89, "HSE06-D3(BJ)": 5.78}, "dipole_e_Å": -0.04}, {"state": "the path's start", "is": "a minimum", "energy_eV": -0.5, "lengths_Å": {"H99–C103": 3.11, "Si102–O98": 3.54, "O98–H99": 0.96, "Si102–C103": 1.88}}, {"state": "the saddle", "is": "a saddle", "energy_eV": 0.51, "lengths_Å": {"H99–C103": 1.27, "Si102–O98": 3.0, "O98–H99": 1.44, "Si102–C103": 2.09}, "angles_deg": {"O98–H99–C103": 166, "Si102–C103–H99": 69, "H99–O98–Si102": 36, "C103–Si102–O98": 61}, "imaginary_wavenumber_per_cm": 664, "bonded_neighbours_Å": {"O98": "Si74 1.58", "H99": "C103 1.27", "Si102": "N116 1.70, C107 1.84, C111 1.85, C103 2.09", "C103": "H104 1.09, H106 1.09, H105 1.10, H99 1.27, Si102 2.09"}, "bader_charges_e": {"O98": -1.52, "H99": 0.38, "Si102": 2.97, "C103": -0.68}, "gap_eV": {"r²SCAN+rVV10": 4.34, "HSE06-D3(BJ)": 5.23}, "dipole_e_Å": -0.13}, {"state": "the path's end", "is": "a minimum", "energy_eV": -2.01, "lengths_Å": {"H99–C103": 1.09, "Si102–O98": 1.7, "O98–H99": 2.89, "Si102–C103": 4.48}, "bonded_neighbours_Å": {"O98": "Si74 1.61, Si102 1.70", "H99": "C103 1.09", "Si102": "O98 1.70, N116 1.70, C107 1.85, C111 1.86", "C103": "H105 1.09, H104 1.09, H99 1.09, H106 1.09"}, "bader_charges_e": {"O98": -1.68, "H99": -0.01, "Si102": 3.11, "C103": 0.01}, "gap_eV": {"r²SCAN+rVV10": 3.83, "HSE06-D3(BJ)": 4.75}, "dipole_e_Å": -0.23}, {"state": "the surface after the step", "is": "a minimum", "lengths_Å": {"Si102–O98": 1.71}, "bonded_neighbours_Å": {"O98": "Si74 1.61, Si102 1.71", "Si102": "N116 1.70, O98 1.71, C107 1.85, C111 1.85"}, "bader_charges_e": {"O98": -1.67, "Si102": 3.1}, "gap_eV": {"r²SCAN+rVV10": 3.73, "HSE06-D3(BJ)": 4.63}, "band_edges_from_the_vacuum_eV": {"r²SCAN+rVV10": {"highest_filled": -5.48, "lowest_empty": -1.75}, "HSE06-D3(BJ)": {"highest_filled": -6.15, "lowest_empty": -1.53}}, "dipole_e_Å": -0.36}, {"state": "the leaving gas", "is": "a molecule of CH₄", "lengths_Å": {"H99–C103": 1.09}, "bonded_neighbours_Å": {"H99": "C103 1.09", "C103": "H105 1.09, H104 1.09, H99 1.09, H106 1.09"}, "bader_charges_e": {"H99": -0.01, "C103": 0.02}, "homo_lumo_gap_eV": {"r²SCAN+rVV10": 9.74, "HSE06-D3(BJ)": 10.18}}]}, "structures": {"about": "Positions in Å of the reacting groups and the atoms that hold them, with the vacuum along +z. The slab is periodic in its plane, so two bonded atoms may be printed a cell apart. The minima and saddles are r²SCAN+rVV10's.", "the path's start": "Si74 7.42 1.81 14.84; O98 7.32 2.77 16.16; H99 6.50 2.73 16.67; Si102 4.59 4.81 17.12; C103 4.77 4.88 15.25; H104 4.92 5.92 14.94; H105 5.59 4.30 14.83; H106 3.85 4.52 14.78; C107 6.12 5.36 18.03; H108 6.55 6.26 17.59; H109 5.87 5.57 19.07; H110 6.91 4.60 18.04; C111 4.12 3.06 17.64; H112 4.96 2.35 17.68; H113 3.38 2.62 16.98; H114 3.71 3.08 18.65; C115 1.95 5.47 17.18; N116 3.29 5.85 17.61; C117 3.51 7.28 17.44; H118 1.80 5.61 16.10; H119 1.75 4.43 17.41; H120 1.20 6.08 17.68; H121 4.49 7.56 17.83; H122 3.46 7.60 16.39; H123 2.75 7.84 17.99", "the saddle": "Si74 7.35 1.95 14.87; O98 7.14 3.03 16.01; H99 6.00 3.85 15.70; Si102 4.80 4.48 17.20; C103 5.15 4.62 15.15; H104 5.22 5.71 15.21; H105 5.73 4.36 14.25; H106 4.14 4.29 14.91; C107 6.28 5.13 18.11; H108 6.74 5.97 17.58; H109 5.97 5.47 19.10; H110 7.03 4.35 18.21; C111 4.31 2.74 17.53; H112 5.19 2.10 17.53; H113 3.62 2.35 16.78; H114 3.82 2.66 18.51; C115 2.16 5.16 16.88; N116 3.49 5.56 17.33; C117 3.71 6.99 17.16; H118 2.03 5.31 15.80; H119 1.97 4.11 17.10; H120 1.40 5.75 17.38; H121 4.69 7.27 17.53; H122 3.64 7.29 16.11; H123 2.96 7.55 17.72", "the path's end": "Si74 7.40 1.84 14.86; O98 7.27 2.80 16.13; H99 5.46 4.58 14.76; Si102 6.49 2.85 17.64; C103 4.74 4.69 13.95; H104 4.02 5.47 14.19; H105 5.27 4.95 13.03; H106 4.22 3.74 13.81; C107 7.67 3.79 18.71; H108 7.95 4.75 18.27; H109 7.26 3.97 19.70; H110 8.59 3.21 18.83; C111 6.28 1.08 18.17; H112 7.23 0.55 18.13; H113 5.58 0.53 17.55; H114 5.92 1.04 19.20; C115 3.77 3.02 17.07; N116 4.99 3.65 17.54; C117 4.83 5.08 17.73; H118 3.42 3.48 16.14; H119 3.94 1.95 16.87; H120 2.97 3.11 17.81; H121 5.76 5.54 18.07; H122 4.53 5.58 16.80; H123 4.06 5.28 18.48"}, "notes_on_the_results": {"doubts": ["The path's start lies 0.60 eV above the adsorbed complex. No path up to it was converged, so a higher saddle may lie there. Or a much easier way may start from that complex.", "Another proposed path, which might be lower, came to nothing in DFT. It reacted in another way first."]}, "run_times": ["search for the step's paths with the learned potential PET-MAD and D3(BJ) (123 atoms): 4,906 s on 16 vCPUs (AMD EPYC).", "first guesses at the step's saddles with the learned potential PET-MAD and D3(BJ) (123 atoms): 355 s on 16 vCPUs (Intel Xeon).", "searches for saddles and their ends with a learned potential, and not DFT, 3 runs (123 atoms): 44 to 442 s each on one shared H100.", "turning groups about their bonds, with no energies: 2 s on 4 vCPUs (AMD EPYC).", "relaxations with a learned potential, and not DFT, 2 runs (118 to 123 atoms): 55 to 67 s each on one shared H100.", "checks of the proposed structures with the learned potential PET-MAD and D3(BJ), 2 runs (123 atoms): 52 to 239 s each on 8 vCPUs (AMD EPYC, Intel Xeon).", "r²SCAN+rVV10 relaxation in our DFT code, with the learned potential PET-MAD choosing the steps, 11 runs (101 to 123 atoms): 33 to 155 s each on 16 vCPUs (AMD EPYC, Intel Xeon, Intel Xeon 6975P-C).", "r²SCAN+rVV10 single point in our DFT code, with a search for lower electronic states, 19 runs (101 to 123 atoms): 41 to 125 s each on 16 vCPUs (AMD EPYC, AMD EPYC 9755, Intel Xeon).", "r²SCAN+rVV10 relaxation of a molecule in our DFT code, with the learned potential PET-MAD choosing the steps, 5 runs (5 to 22 atoms): 16 to 37 s each on 8 vCPUs (AMD EPYC, AMD EPYC 9755).", "r²SCAN+rVV10 single point of a molecule in our DFT code, with a search for lower electronic states, 5 runs (5 to 22 atoms): 15 to 52 s each on 8 vCPUs (AMD EPYC, AMD EPYC 9755).", "r²SCAN+rVV10 search for saddles and their ends in our DFT code, with the learned potential PET-MAD choosing the steps, 2 runs (123 atoms): 840 to 4,700 s each on 16 vCPUs (AMD EPYC, AMD EPYC 9755).", "search for the lowest product with the learned potential PET-MAD and D3(BJ) (123 atoms): 461 s on 16 vCPUs (Intel Xeon).", "rev-vdW-DF2 single point in our DFT code, with a search for lower electronic states, 2 runs (101 to 118 atoms): 36 to 60 s each on 16 vCPUs (AMD EPYC, Intel Xeon).", "RPBE single point in our DFT code, with a search for lower electronic states, 2 runs (101 to 118 atoms): 19 to 34 s each on 16 vCPUs (AMD EPYC).", "HSE06-D3(BJ) single point in our DFT code, with a search for lower electronic states, 2 runs (101 to 118 atoms): 14 to 22 s each on one H200.", "ωB97M-V single point in our DFT code, with a search for lower electronic states, 2 runs (101 to 118 atoms): 25 to 35 s each on one H200.", "rev-vdW-DF2 single point of a molecule in our DFT code, with a search for lower electronic states, 3 runs (5 to 22 atoms): 13 to 30 s each on 8 vCPUs (AMD EPYC).", "RPBE single point of a molecule in our DFT code, with a search for lower electronic states, 3 runs (5 to 22 atoms): 7 to 18 s each on 8 vCPUs (AMD EPYC).", "HSE06-D3(BJ) single point of a molecule in our DFT code, with a search for lower electronic states (22 atoms): 15 s on one H200.", "ωB97M-V single point of a molecule in our DFT code, with a search for lower electronic states (22 atoms): 19 s on one H200.", "HSE06-D3(BJ) single point of a molecule in our DFT code, with a search for lower electronic states, 2 runs (5 atoms): 13 to 17 s each on 8 vCPUs (AMD EPYC).", "ωB97M-V single point of a molecule in our DFT code, with a search for lower electronic states, 2 runs (5 atoms): 31 to 52 s each on 8 vCPUs (AMD EPYC).", "rev-vdW-DF2 single points on 5 structures in our DFT code, with a search for lower electronic states (123 atoms): 295 s on 16 vCPUs (AMD EPYC).", "RPBE single points on 5 structures in our DFT code, with a search for lower electronic states (123 atoms): 242 s on 16 vCPUs (AMD EPYC).", "HSE06-D3(BJ) single points on 5 structures in our DFT code, with a search for lower electronic states (123 atoms): 90 s on one H200.", "ωB97M-V single points on 5 structures in our DFT code, with a search for lower electronic states (123 atoms): 128 s on one H100.", "r²SCAN+rVV10 force constants by finite differences in our DFT code, 11 runs (101 to 123 atoms): 156 to 1,897 s each on 16 vCPUs (AMD EPYC, AMD EPYC 9755).", "r²SCAN+rVV10 force constants by finite differences in our DFT code, 3 runs (5 to 22 atoms): 55 to 565 s each on 8 vCPUs (AMD EPYC).", "search for paths from the adsorbed complex with the learned potential PET-MAD and D3(BJ) (123 atoms): 2,631 s on 8 vCPUs (AMD EPYC).", "r²SCAN+rVV10 search for a saddle in our DFT code, with the learned potential PET-MAD choosing the steps (123 atoms): 210 s on 16 vCPUs (AMD EPYC 9755).", "rev-vdW-DF2 single points on 4 structures in our DFT code, with a search for lower electronic states (123 atoms): 350 s on 16 vCPUs (AMD EPYC 9755).", "RPBE single points on 4 structures in our DFT code, with a search for lower electronic states (123 atoms): 226 s on 16 vCPUs (AMD EPYC 9755).", "HSE06-D3(BJ) single points on 4 structures in our DFT code, with a search for lower electronic states (123 atoms): 65 s on one H100.", "ωB97M-V single points on 4 structures in our DFT code, with a search for lower electronic states (123 atoms): 107 s on one H100.", "single points of a molecule or a capped cluster in HSE06-D3(BJ), ωB97M-V, r²SCAN+rVV10, in a triple-zeta basis, in our DFT code, 7 runs (5 to 28 atoms): 4 to 28 s each on 8 vCPUs (AMD EPYC, AMD EPYC 9755, Intel Xeon).", "CCSD(T) of a molecule or a capped cluster in a triple-zeta basis, with MP2 in a quadruple-zeta one, in our DFT code, 2 runs (5 to 6 atoms): 7 s each on 8 vCPUs (AMD EPYC, AMD EPYC 9755).", "CCSD(T) of a molecule or a capped cluster in a triple-zeta basis, with MP2 in a quadruple-zeta one, in our DFT code, 5 runs (22 to 28 atoms): 71 to 492 s each on 16 vCPUs (AMD EPYC, AMD EPYC 9755)."]}